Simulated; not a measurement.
{"material": "Pm-3n Mo₃Ge(100) on I4/m Ta₄N₅(001)", "family": "joints between two conductors", "design": {"substrate": "Ta4N5", "film": "Mo3Ge", "fit": 1}, "method": "One abrupt interface between two stoichiometric slabs in vacuum, at 0 K, with the film strained to the substrate. Indices are on the axes of each space group's standard setting. Each crystal was relaxed beforehand in r²SCAN+rVV10 in VASP. The learned potential PET-MAD ranked its faces and endings, and with D3 chose the arrangement, and but for magnetic metals and some other magnets set the film's thinning and inner displacements and each slab's far face, which DFT holds as they are. r²SCAN+rVV10 in our DFT code (PAW, 480 eV, dipole correction) relaxed up to 6 Å on each side of the interface, and the same atoms of each slab alone, for up to three pairs of endings. The values are those of the pair with the highest work of separation less the cost of its two cuts, which is the potential's less what the bare slabs gain in DFT.", "check_against_measurements": {"summary": "The works were compared with published values for 30 pairs. The 6 pairs of solid elements, whose values rest on estimated surface energies, were 0.27 J/m² off (root mean square), but the 24 of a metal on a carbide, nitride or boride, mostly measured as liquid drops and then raised by 28% (the median by which the solid metals' calculated surface energies exceed their liquids' measured surface tensions), were 1.3 J/m² too high on average, and their differences hardly beat predicting none (1.15 against 1.26 J/m²). The work functions of 41 faces, nearly all of elements, were 0.31 eV off, and 0.11 eV too low on average. Works between other compounds, and the distance, are unchecked. About a fifth of the library was added after this comparison: most of its magnets, ordered alloys and semimetals, every crystal of over 24 atoms, and those with Pr, Nd or a noble gas.", "properties": {"work of separation": {"bar": "missed, with an error in a change of 1.18 J/m², against a bar of 0.45 and 1.44 for predicting no change", "least_change_taken_as_resolved": "1.45 J/m²"}, "contact potential": {"bar": "missed, with an error in a change of 0.41 eV, against a bar of 0.30 and 0.82 for predicting no change", "least_change_taken_as_resolved": "0.45 eV"}}}, "warnings": ["Nothing tests how far the two crystals would react in time, or whether this interface could be grown. Other faces, endings or oxygen contents can give very different values."], "substrate": {"formula": "Ta4N5", "space_group": "I4/m", "lattice_lengths_A": [6.849, 6.849, 4.263], "face": "(001)", "cells_in_the_ending": 1, "outer_planes_before_relaxing": "Ta₄N₅, Ta₄N₅ at 2.1 Å", "on_the_relaxed_bare_face": "each element's outermost atom lies at a depth of 0.0 Å for N and 0.4 Å for Ta", "bare_work_function_eV": 2.79}, "film": {"formula": "Mo3Ge", "space_group": "Pm-3n", "lattice_lengths_A": [4.932, 4.932, 4.932], "face": "(100)", "cells_in_the_ending": 1, "outer_planes_before_relaxing": "Mo, Mo₂Ge at 1.2 Å, Mo at 2.5 Å", "on_the_relaxed_bare_face": "each element's outermost atom lies at a depth of 0.0 Å for Mo and 0.9 Å for Ge", "note": "The lattice lengths are the unstrained crystal's, and the bare levels the strained film's.", "bare_work_function_eV": 4.03}, "fit": "2 cells of Mo₃Ge(100) on 1 of Ta₄N₅(001), with [01-1] along [100], in 46.9 Å² and 94 atoms; the film is strained by −1.8% and −1.8% in the plane and +1.1% along its normal", "values": {"work_of_separation_J_per_m2": 3.33, "shortest_distance_across_A": 2.09, "contact_potential_eV": 1.24}, "standard_errors": {}, "definitions": {"work_of_separation_J_per_m2": "The energy to part the interface into two relaxed slabs, with the film still strained.", "shortest_distance_across_A": "The shortest distance between an atom of the substrate and one of the film.", "contact_potential_eV": "The film's work function less the substrate's, on the bare faces that join."}, "search": ["the learned potential PET-MAD, with D3's dispersion, relaxed 32 placings of 2 pairs of endings, and has a work of separation of 3.11 J/m² for this one", "Ta₄N₅ ends, before relaxing and in one cell of its face, in Ta₄N₅, Ta₄N₅ at 2.1 Å", "Mo₃Ge ends, before relaxing and in one cell of its face, in Mo, Mo₂Ge at 1.2 Å, Mo at 2.5 Å"], "other_endings": ["in the same DFT with Mo₃Ge ending in Mo₂Ge, Mo at 1.2 Å, Mo₂Ge at 2.5 Å, which ranks 1.16 J/m² behind: contact potential +1.93 eV and work of separation 2.24 J/m², with a bare work function of 4.72 eV for Mo₃Ge and Mo–N nearest across (its joined cell's furthest atom, of Mo, moved 0.35 Å)"], "bonding": "shortest distance across 2.09 Å (Mo–N, the film's atom first); contacts within 1.17 times their covalent radii and 0.7 Å of both atoms' shortest: Mo–N 8.5 per nm² at 2.09–2.53 Å, Mo–Ta 10.7 per nm² at 2.75–3.16 Å, Ge–Ta 4.3 per nm² at 2.88–3.01 Å", "structure": {"cell_A": [[6.849, 0.0, 0.0], [0.0, 6.849, 0.0], [0.0, 0.0, 38.4]], "symbols": "Ta Ta Ta Ta N N N N N Ta Ta Ta Ta N N N N N Ta Ta Ta Ta N N N N N Ta Ta Ta Ta N N N N N Ta Ta Ta Ta N N N N N Ta Ta Ta Ta N N N N N Mo Mo Ge Mo Mo Mo Ge Mo Mo Mo Ge Mo Mo Mo Ge Mo Mo Mo Ge Mo Mo Mo Ge Mo Mo Mo Ge Mo Mo Mo Ge Mo Mo Mo Ge Mo Mo Mo Ge Mo", "substrate_atoms": 54, "positions_from_the_learned_potential_A": [[1.39, 4.2, 7.73], [5.46, 2.64, 7.72], [2.64, 1.39, 7.72], [4.21, 5.46, 7.72], [3.42, 3.42, 7.39], [6.18, 4.69, 7.49], [0.68, 2.15, 7.49], [2.16, 6.17, 7.49], [4.69, 0.67, 7.49], [4.91, 0.68, 9.69], [1.93, 6.16, 9.69], [6.17, 4.91, 9.69], [0.68, 1.93, 9.69], [6.85, 6.84, 9.76], [2.79, 1.37, 9.7], [4.06, 5.47, 9.7], [5.47, 2.79, 9.7], [1.37, 4.06, 9.7], [1.48, 4.15, 11.83], [5.36, 2.69, 11.83], [2.69, 1.48, 11.83], [4.15, 5.36, 11.83], [3.42, 3.42, 11.86], [6.21, 4.72, 11.84], [0.64, 2.13, 11.84], [2.12, 6.22, 11.84], [4.72, 0.63, 11.84], [4.93, 0.71, 13.98], [1.95, 6.14, 13.99], [6.14, 4.91, 13.98], [0.7, 1.93, 14.0], [0.01, 6.84, 13.98], [2.79, 1.32, 13.93], [4.06, 5.53, 13.92], [5.52, 2.79, 13.92], [1.31, 4.07, 13.98], [1.49, 4.15, 16.13], [5.36, 2.69, 16.04], [2.72, 1.49, 16.05], [4.16, 5.4, 16.03], [3.43, 3.44, 16.01], [6.2, 4.72, 16.13], [0.66, 2.14, 16.16], [2.11, 6.22, 16.12], [4.73, 0.65, 16.12], [4.84, 0.72, 18.37], [2.12, 6.13, 18.25], [6.07, 4.8, 18.3], [0.81, 1.99, 18.33], [0.02, 6.83, 18.05], [2.84, 1.42, 18.19], [4.12, 5.5, 18.15], [5.47, 2.74, 18.18], [1.36, 4.09, 18.28], [1.15, 4.15, 30.8], [6.3, 2.45, 30.8], [2.0, 1.58, 31.01], [3.72, 3.29, 29.96], [1.15, 2.44, 28.53], [2.86, 0.73, 28.53], [2.01, 5.01, 28.48], [3.72, 3.29, 27.36], [1.15, 4.15, 26.08], [6.29, 2.44, 26.08], [2.01, 1.58, 26.08], [3.71, 3.3, 24.82], [1.12, 2.42, 23.58], [2.85, 0.72, 23.64], [2.01, 4.96, 23.57], [3.7, 3.31, 22.26], [1.24, 4.11, 20.39], [6.34, 2.48, 21.1], [2.02, 1.59, 21.06], [3.87, 3.07, 19.66], [4.58, 0.72, 30.8], [2.87, 5.87, 30.8], [5.43, 5.0, 31.01], [0.29, 6.72, 29.96], [4.58, 5.86, 28.53], [6.28, 4.15, 28.53], [5.43, 1.58, 28.48], [0.29, 6.72, 27.36], [4.57, 0.72, 26.08], [2.86, 5.86, 26.08], [5.43, 5.0, 26.08], [0.3, 6.71, 24.89], [4.56, 5.86, 23.64], [6.27, 4.15, 23.58], [5.42, 1.6, 23.6], [0.31, 6.7, 22.49], [4.56, 0.72, 21.23], [2.82, 5.89, 21.2], [5.39, 4.98, 21.06], [0.17, 6.78, 20.08]], "relaxed_positions_A": [[1.39, 4.2, 7.73], [5.46, 2.64, 7.72], [2.64, 1.39, 7.72], [4.21, 5.46, 7.72], [3.42, 3.42, 7.39], [6.18, 4.69, 7.49], [0.68, 2.15, 7.49], [2.16, 6.17, 7.49], [4.69, 0.67, 7.49], [4.91, 0.68, 9.69], [1.93, 6.16, 9.69], [6.17, 4.91, 9.69], [0.68, 1.93, 9.69], [6.85, 6.84, 9.76], [2.79, 1.37, 9.7], [4.06, 5.47, 9.7], [5.47, 2.79, 9.7], [1.37, 4.06, 9.7], [1.48, 4.15, 11.83], [5.36, 2.69, 11.83], [2.69, 1.48, 11.83], [4.15, 5.36, 11.83], [3.42, 3.42, 11.86], [6.21, 4.72, 11.84], [0.64, 2.13, 11.84], [2.12, 6.22, 11.84], [4.72, 0.63, 11.84], [4.92, 0.72, 14.02], [1.95, 6.12, 14.04], [6.12, 4.9, 14.03], [0.72, 1.94, 14.04], [0.01, 6.84, 13.99], [2.8, 1.31, 13.91], [4.05, 5.53, 13.91], [5.53, 2.79, 13.92], [1.31, 4.05, 13.96], [1.49, 4.14, 16.1], [5.39, 2.68, 16.05], [2.7, 1.48, 16.05], [4.16, 5.37, 16.04], [3.44, 3.42, 16.07], [6.22, 4.72, 16.16], [0.64, 2.13, 16.18], [2.13, 6.22, 16.15], [4.73, 0.63, 16.14], [4.85, 0.7, 18.36], [2.09, 6.12, 18.29], [6.07, 4.81, 18.31], [0.8, 2.0, 18.37], [0.03, 6.81, 18.04], [2.8, 1.41, 18.19], [4.1, 5.5, 18.15], [5.45, 2.75, 18.2], [1.34, 4.11, 18.27], [1.08, 4.2, 30.85], [6.22, 2.5, 30.86], [1.93, 1.63, 31.07], [3.65, 3.35, 30.01], [1.08, 2.49, 28.58], [2.79, 0.78, 28.58], [1.94, 5.06, 28.54], [3.65, 3.35, 27.41], [1.08, 4.2, 26.14], [6.21, 2.49, 26.14], [1.93, 1.63, 26.14], [3.64, 3.34, 24.87], [1.06, 2.46, 23.64], [2.76, 0.8, 23.68], [1.92, 5.0, 23.64], [3.64, 3.36, 22.26], [1.21, 4.11, 20.43], [6.28, 2.52, 21.18], [1.98, 1.63, 21.11], [3.91, 3.12, 19.69], [4.5, 0.78, 30.85], [2.8, 5.92, 30.86], [5.35, 5.06, 31.07], [0.22, 6.77, 30.01], [4.5, 5.91, 28.58], [6.21, 4.21, 28.58], [5.36, 1.64, 28.54], [0.22, 6.77, 27.41], [4.5, 0.78, 26.14], [2.79, 5.92, 26.14], [5.36, 5.06, 26.14], [0.22, 6.77, 24.94], [4.5, 5.88, 23.67], [6.19, 4.21, 23.63], [5.33, 1.64, 23.65], [0.23, 6.75, 22.51], [4.49, 0.77, 21.27], [2.74, 5.91, 21.31], [5.34, 5.04, 21.08], [0.15, 6.83, 20.12]], "largest_force_eV_per_A": 0.078}, "run_times": ["structure search with the learned potential PET-MAD and D3 (94 atoms): 234 s on 16 vCPUs (AMD EPYC).", "r²SCAN+rVV10 relaxation of a slab in our DFT code, 6 runs (40 to 94 atoms): 33 to 257 s each on 16 vCPUs (AMD EPYC, Intel Xeon).", "r²SCAN+rVV10 single point of a slab in our DFT code, 5 runs (40 to 94 atoms): 53 to 291 s each on 16 vCPUs (AMD EPYC, Intel Xeon)."]}